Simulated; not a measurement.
{"formula": "TiBiSb", "space_group": "Ima2", "property": "optical response and colour of a metal", "method": {"name": "r²SCAN", "program": "dft", "known_error": "In our tests on 21 metals, its reflectance near 633 nm missed the measured one by 4 percentage points in the median, but by 19 to 28 in copper, TiN and AuAl₂, and in an earlier test by 38 in VN."}, "notes": ["The spectrum is that of independent particles, without local fields or spin–orbit coupling. The free electrons' damping isn't calculated, but taken as 0.1 eV. The transitions between bands are smeared by 0.1 eV, and their lifetimes, which would smooth peaks and dips, are left out.", "A reflectance is a flat surface's at normal incidence, and the colour is that of its mirror reflection in daylight. They and ε are means over polarisations. The film is free-standing and has that mean ε, and the sunlight is AM1.5G. The sphere is far smaller than the wavelength, and a value for a range is a mean over photon energy.", "The lowest plasmon is taken as the first energy at which ε₁ rises through zero with an ε₂ under 2, or under 5 if that zero is sharp. The strongest peak of energy loss can lie far higher. Over 8 eV ε₁ often grazes zero, so the plasmon can be many eV wide, and another zero could have counted. Its energy hasn't been tested against measurement."], "values": {"unscreened_plasma_energy_of_free_electrons_eV": 1.81, "least_unscreened_plasma_energy_over_polarisations_eV": 1.64, "polarisation_of_plasmon_and_onset": "along a", "lowest_plasmon_eV": 17.02, "interband_onset_eV": null, "reflectance_percent": {"450 nm": 59, "550 nm": 57, "633 nm": 57, "650 nm": 58}, "permittivity_at_633_nm": {"ε1": 9.9, "ε2": 30}, "interband_ε2": {"0.5 eV": 45, "0.75 eV": 41, "1 eV": 32, "1.25 eV": 36, "1.5 eV": 32, "2 eV": 30, "3 eV": 29, "5 eV": 10}, "colour_CIELAB": {"L*": 80, "a*": 1, "b*": -1, "C*": 1}, "sunlight_absorbed_by_an_opaque_piece_percent": 42, "daylight_through_a_10_nm_film_percent": 14, "width_of_hyperbolic_range_eV": 0.0, "absorption_of_a_small_sphere_in_water_um2_per_um3": {"400 to 700 nm": 8.0, "700 to 1350 nm": 2.8}, "mean_interband_ε2_from_800_to_2500_nm": 37}, "structure": {"cell": {"a": 5.864, "b": 6.854, "c": 6.849}, "sites": [["Ti", "4a", 0, 0, 0], ["Bi", "4b", 0.25, 0.1512, 0.3502], ["Sb", "4b", 0.25, 0.6579, 0.1588]], "relaxed_in": "r²SCAN", "starting_structure": "a calculated one from the Open Quantum Materials Database"}, "ground_state": {"method": "r²SCAN", "program": "dft", "energy_above_hull_meV_per_atom": 102, "magnetic_order": "none"}, "notes_on_the_results": {"notes": ["The free electrons' plasma energy is 1.81 eV (2.1 along a, 1.6 along b and 1.6 along c). The plasmon is given for light polarised along a, where the crystal conducts best. That polarisation's ε₁ first rises through zero at 0.19 eV, but with an ε₂ of 100 that is too damped to count as a plasmon. The lowest zero that is sharp, or has little loss, is the plasmon at 17.02 eV.", "Up to 8 eV, the mean ε₂ of the transitions between bands has a local peak of 51 at 0.6 eV. For light polarised along a, the ε₂ of the transitions between bands is already over 1 at 0.3 eV, the lowest energy that is looked at, so no onset is given. A clear window, in which it stays under 1 just above the plasmon, is looked for only where the plasmon lies under 5 eV.", "At 633 nm, by axis, ε is −0.81 + 34i along a, 15 + 28i along b and 15 + 29i along c. Depending on the polarisation, it reflects 62% along a, 55% along b and 55% along c, a contrast of 7 points.", "The absorption of a small sphere of it in water has no strong, clear peak between 0.5 and 5 eV, but rises to 47 μm² per μm³ by 5 eV. The sphere's plasmon needs ε₁ near −3.5 and a small ε₂.", "From 1.86 eV to 2.38 eV, ε₁ is negative for one polarisation and positive for another, and that is the widest of several such stretches. But to count as hyperbolic it has to be larger in size than ε₂ in both, and no such range is 0.05 eV wide. Within that stretch it comes nearest at 2.24 eV, where ε is −2.1 + 27i along a, 13 + 30i along b and 13 + 30i along c.", "The remaining notes are on the crystal's structure and ground state.", "Spin–orbit coupling takes the ground state's density of states at the Fermi level from 0.27 to 0.34 per eV per atom."]}, "run_times": {"this_property": ["r²SCAN single point with independent-particle optics (6 atoms, 500 k-points, 93 bands, k·p interpolation between the k-points): 98 s on 4 vCPUs (AMD EPYC)."]}}